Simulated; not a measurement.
{"formula": "Fe2Pt2O7", "space_group": "Fd-3m", "property": "a calculation that gave no result", "of": {"calculation": "magnetocrystalline anisotropy", "settings": {"functional": "r2SCAN", "self-consistent": false}}, "method": {"name": "magnetocrystalline anisotropy, for the crystal as relaxed in r²SCAN+U (U = 2.5 eV on Fe)", "program": "dft"}, "notes": ["The remaining notes are on the crystal's structure and ground state.", "In our tests on oxides, the gap in r²SCAN with a U missed measured ones by 0.5 eV on average, and was about as often too wide as too narrow.", "r²SCAN+U can choose the wrong magnetic order, or give one to a crystal that really has none."], "structure": {"origin_choice": 2, "cell": {"a": 9.713}, "sites": [["Fe", "16c", 0, 0, 0], ["Pt", "16d", 0.5, 0.5, 0.5], ["O", "8a", 0.125, 0.125, 0.125], ["O", "48f", 0.3978, 0.125, 0.125]], "relaxed_in": "r²SCAN+U (U = 2.5 eV on Fe)", "starting_structure": "a calculated one from the Alexandria database"}, "ground_state": {"method": "r²SCAN+U", "program": "dft", "energy_above_hull_meV_per_atom": 54, "magnetic_order": "antiferromagnetic"}, "notes_on_the_results": {"notes": ["The anisotropy is not settled, since the spins' response to spin–orbit coupling comes out unstable. An unstable response may be the method's fault, or the calculated collinear order may be no minimum."]}, "run_times": {"this_calculation": ["r²SCAN single point with force-theorem magnetic anisotropy, stopped by an error, 3 runs (22 atoms, 75 k-points, spin-polarised): 33 to 77 s each on 16 vCPUs (AMD EPYC), summing to 2.4 min."]}}